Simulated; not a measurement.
{"formula": "Ag2GeTe3", "space_group": "Cc", "property": "Seebeck coefficient against doping and temperature", "of": {"carriers": "electrons"}, "method": {"name": "Boltzmann equation at a constant relaxation time, on HSE06's bands with spin–orbit coupling, as our own script fitted them to its levels and r²SCAN's", "program": "The DFT code and BoltzTraP2 26.3.1", "known_error": "In our tests on five undoped semimetals at 300 K, it had the wrong sign in two, and missed the measured coefficients by 8 to 79 μV/K, while it gave another, Fe₂VAl, a false gap of about 1 eV. In later tests with the DFT code on ScAs and WSi₂, whose bands overlap by over 1 eV, it had the right signs, and missed their small coefficients by up to 7 μV/K. In our tests on 16 doped crystals with gaps under 1 eV in r²SCAN, it missed 66 measured coefficients by 20 μV/K in the median, and nine in ten by under 70."}, "notes": ["BoltzTraP2 interpolated the bands from 317 k-points that symmetry leaves distinct, and misses further points near the edges by about 2 meV.", "The undoped values hang on the gap, and the coefficient above all on the assumption that electrons and holes have the same relaxation time. At 300 K they hold only for a perfect crystal, since a real one's defects can outnumber so few carriers.", "Each mass is that of one parabolic band with as many electrons and the same conductivity or Seebeck coefficient. Those are of the electrons alone, and count the undoped crystal's own among them.", "The values without an axis are for grains of all orientations side by side. In so low a symmetry the axes are the conductivity's principal ones, which are found anew at each doping and temperature.", "While one sign of carrier conducts, the coefficient depends on how the relaxation time changes with energy, and not on its length. The second set of values has scattering in proportion to the density of states, which in doped crystals missed measurements by more, nearly always falling short, and sometimes had the wrong sign.", "Doping only moves the Fermi level in the static crystal's bands, which is crude at 10²¹ per cm³. Phonon drag and polarons are left out, and whether the crystal can be so doped or so heated isn't calculated.", "The remaining notes are on the crystal's structure and ground state.", "r²SCAN+rVV10 puts Cu's and Ag's filled d levels too high, so such a compound's gap is typically 0.6 to 1.1 eV too narrow, and can close.", "With spin–orbit coupling a gap in r²SCAN+rVV10 is usually too narrow, so it needn't be nearer the real one than the gap without."], "caution": "Some of these results are doubtful; see the notes after them.", "values": {"net_doping_per_cm3": [1e+18, 1e+19, 1e+20, 1e+21], "seebeck_coefficient_microvolt_per_K": {"300 K": [-174, -65, -70, null], "600 K": [-245, -164, -130, null], "900 K": [-110, -222, -180, -78]}, "seebeck_coefficient_with_scattering_by_density_of_states_microvolt_per_K": {"300 K": [-115, 1, 62, null], "600 K": [-188, -44, 70, null], "900 K": [-164, -109, 24, 45]}, "seebeck_coefficient_by_axis_microvolt_per_K": {"best conducting": {"300 K": [-172, -61, -84, null], "600 K": [-230, -155, -153, null], "900 K": [-74, -214, -204, -83]}, "second": {"300 K": [-172, -61, -57, null], "600 K": [-241, -188, -112, null], "900 K": [-174, -247, -160, -77]}, "third": {"300 K": [-178, -73, -62, null], "600 K": [-272, -152, -112, null], "900 K": [-102, -203, -158, -66]}}, "conductivity_over_relaxation_time_1e18_per_ohm_m_s": {"300 K": [0.3, 2.0, 7.6, null], "600 K": [0.26, 1.5, 6.6, null], "900 K": [0.62, 1.1, 5.5, 28]}, "conductivity_over_relaxation_time_by_axis_1e18_per_ohm_m_s": {"best conducting": {"300 K": [0.41, 2.7, 9.6, null], "600 K": [0.34, 1.9, 8.7, null], "900 K": [0.83, 1.4, 7.4, 45]}, "second": {"300 K": [0.27, 1.8, 7.4, null], "600 K": [0.22, 1.3, 6.2, null], "900 K": [0.53, 1.0, 5.0, 22]}, "third": {"300 K": [0.23, 1.7, 5.8, null], "600 K": [0.21, 1.2, 4.9, null], "900 K": [0.49, 0.85, 3.9, 16]}}, "undoped_seebeck_coefficient_microvolt_per_K": {"300 K": -311, "600 K": -161, "900 K": -80}, "undoped_seebeck_coefficient_with_scattering_by_density_of_states_microvolt_per_K": {"300 K": -474, "600 K": -245, "900 K": -170}, "undoped_seebeck_coefficient_by_axis_microvolt_per_K": {"best conducting": {"300 K": -267, "600 K": -126, "900 K": -41}, "second": {"300 K": -336, "600 K": -170, "900 K": -149}, "third": {"300 K": -364, "600 K": -211, "900 K": -74}}, "undoped_conductivity_over_relaxation_time_1e18_per_ohm_m_s": {"300 K": 0.0034, "600 K": 0.14, "900 K": 0.59}, "undoped_conductivity_over_relaxation_time_by_axis_1e18_per_ohm_m_s": {"best conducting": {"300 K": 0.0047, "600 K": 0.19, "900 K": 0.8}, "second": {"300 K": 0.0029, "600 K": 0.12, "900 K": 0.5}, "third": {"300 K": 0.0025, "600 K": 0.11, "900 K": 0.47}}, "undoped_carriers_of_each_sign_per_cm3": {"300 K": 8400000000000000.0, "600 K": 5.2e+17, "900 K": 4.1e+18}, "fermi_level_above_the_conduction_band_bottom_eV": {"300 K": [0.03, 0.17, 0.32, null], "600 K": [-0.03, 0.11, 0.28, null], "900 K": [-0.05, 0.02, 0.22, 0.48]}, "conductivity_mass_in_electron_masses": {"300 K": [0.093, 0.14, 0.37, null], "600 K": [0.14, 0.19, 0.43, null], "900 K": [0.29, 0.32, 0.52, 1.0]}, "seebeck_mass_in_electron_masses": {"300 K": [0.076, 0.1, 0.51, null], "600 K": [0.11, 0.16, 0.54, null], "900 K": [0.26, 0.3, 0.58, 0.9]}, "highest_power_factor_over_relaxation_time_1e10_W_per_m_K2_s": {"300 K": 6.4, "600 K": 17, "900 K": 24}, "doping_at_that_power_factor_per_cm3": {"300 K": 4e+20, "600 K": 4e+20, "900 K": 4e+20}, "seebeck_coefficient_at_that_power_factor_microvolt_per_K": {"300 K": -57, "600 K": -99, "900 K": -129}, "with_a_coefficient_of_at_least_100_microvolt_per_K": {"highest_power_factor_over_relaxation_time_1e10_W_per_m_K2_s": {"300 K": 0.95, "600 K": 17}, "doping_at_that_power_factor_per_cm3": {"300 K": 2e+18, "600 K": 4e+20}, "seebeck_coefficient_at_that_power_factor_microvolt_per_K": {"300 K": -138, "600 K": -101}}, "gap_of_these_bands_eV": 0.27}, "structure": {"cell": {"a": 7.511, "b": 13.495, "c": 7.538, "beta": 106.66}, "sites": [["Ag", "4a", 0, 0.0948, 0], ["Ag", "4a", 0.048, 0.2653, 0.5526], ["Ge", "4a", 0.0453, 0.4183, 0.0455], ["Te", "4a", 0.4252, 0.2384, 0.6688], ["Te", "4a", 0.4015, 0.4154, 0.1215], ["Te", "4a", 0.3971, 0.073, 0.175]], "relaxed_in": "r²SCAN+rVV10", "starting_structure": "a calculated one from the Open Quantum Materials Database"}, "ground_state": {"method": "r²SCAN+rVV10", "program": "dft", "energy_above_hull_meV_per_atom": 13, "magnetic_order": "none"}, "notes_on_the_results": {"notes": ["The bands are r²SCAN's, corrected by a fit to HSE06's own levels at 48 k-points. Near the edges the fit misses a point that is left out of it by about 18 meV, on average.", "The bands have a gap of 0.27 eV, against a gap of 0.06 eV in r²SCAN with spin–orbit coupling. HSE06 was made self-consistent on a thin k-mesh, which can widen a narrow gap by about 0.05 eV.", "Within 0.3 eV of their bottom, the conduction bands have minima at Γ (one valley) and at a point near k = (0.32, 0.98, −0.32) (2 valleys, in one spin–orbit branch, 0.24 eV higher). Here k is in the reciprocal axes of the conventional cell. Valleys with a barrier of under 15 meV between them count as one. Where the coupling parts the spins, a valley that is named for a point may lie beside it.", "The undoped crystal's own electrons and holes change the coefficient by 10 μV/K or more up to 10¹⁸ per cm³ at 600 K and up to 10¹⁹ at 900 K, and the second set's often at heavier doping and lower temperature too. Those values hang on the gap, and on giving electrons and holes the same relaxation time.", "A null Seebeck coefficient at one doping is where the Fermi level would lie over 0.5 eV beyond the gap, which wasn't calculated.", "The highest power factor is sought among the dopings of 10¹⁷ to 10²¹ per cm³ that give the coefficient the carriers' own sign, and leave the Fermi level within 0.5 eV of the gap. At 300 and 600 K its coefficient is under 100 μV/K in size, so the carriers' own conduction of heat would leave a poor thermoelectric.", "The remaining notes are on the crystal's structure and ground state.", "The crystal's relaxation moved far from the starting structure."]}, "run_times": {"this_property": ["r²SCAN single point, 2 runs (12 atoms): 17 s (3×3×3 k-mesh) and 43 s (5×5×5 k-mesh) on 4 vCPUs (AMD EPYC).", "r²SCAN single point with band energies (12 atoms, 4×4×4 k-mesh, bands at 95 k-points): 24 s on 16 vCPUs (AMD EPYC).", "r²SCAN single point with band energies, 3 runs (12 atoms, 4×4×4 k-mesh): from 33 s (bands at 15 k-points) to 40 s (bands at 20 k-points) on 4 vCPUs (AMD EPYC), summing to 1.8 min.", "r²SCAN+SOC single point with band energies, 11 runs (12 atoms, 60 k-points): from 28 s (bands at 3 k-points) to 99 s (bands at 74 k-points) on 16 vCPUs (AMD EPYC), summing to 11 min.", "Gaussian-process model of a hybrid's correction to the bands, 4 runs: 2 s each on 4 vCPUs (Intel Xeon), summing to 8 s.", "HSE06+SOC single point with band energies, 6 runs (12 atoms, 12 k-points, light settings): from 90 s (bands at 6 k-points) to 2.6 min (bands at 9 k-points) on 32 vCPUs (AMD EPYC), summing to 12 min.", "BoltzTraP2, band interpolation and Boltzmann transport (12 atoms, 12 bands, 317 irreducible k-points): 16 s on 4 vCPUs (Intel Xeon).", "BoltzTraP2, band interpolation and search for valleys (12 atoms, 12 bands, 317 irreducible k-points): 12 s on 4 vCPUs (Intel Xeon).", "Together these used 9.7 vCPU-hours."]}}